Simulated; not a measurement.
{"formula": "C13H13NO3", "space_group": "P2_1", "property": "effective masses", "method": {"name": "r²SCAN+rVV10 without spin–orbit coupling or phonons, as the bare bands' conductivity masses, averaged over each edge's carriers at 300 K", "program": "The DFT code and BoltzTraP2 26.3.1"}, "notes": ["A carrier's mass is the harmonic mean over directions.", "The distance to the next band is the least at one k-point, among the states within 0.1 eV of the edge.", "A density-of-states mass gives the effective density of states at 300 K, and can lie under the conductivity mass where a band isn't parabolic.", "Values are capped at 50 mₑ. A heavier mass is only rough, and the interpolation's noise can make it far too light.", "Coordinates of k are in the reciprocal axes of the conventional cell.", "The remaining notes are on the crystal's structure and ground state.", "In a crystal of molecules, the gap in r²SCAN+rVV10 was typically 35 to 45% narrower than by G₀W₀ in our tests."], "structure": {"cell": {"a": 8.068, "b": 6.274, "c": 10.548, "beta": 92.81}, "sites": [["C", "2a", 0.0209, 0.0055, 0.1557], ["C", "2a", 0.0522, 0.1573, 0.811], ["C", "2a", 0.0847, 0.8102, 0.1732], ["C", "2a", 0.0896, 0.2913, 0.4946], ["C", "2a", 0.1622, 0.5, 0.8316], ["C", "2a", 0.2785, 0.5234, 0.9495], ["C", "2a", 0.2976, 0.5216, 0.4205], ["C", "2a", 0.339, 0.3785, 0.3259], ["C", "2a", 0.3558, 0.2091, 0.8542], ["C", "2a", 0.3741, 0.7219, 0.4286], ["C", "2a", 0.4532, 0.4395, 0.2381], ["C", "2a", 0.4744, 0.1405, 0.7572], ["C", "2a", 0.4861, 0.7804, 0.34], ["H", "2a", -0.0042, 0.3021, 0.5647], ["H", "2a", 0.0299, 0.283, 0.3995], ["H", "2a", 0.0855, 0.1535, 0.1407], ["H", "2a", 0.166, 0.1498, 0.5138], ["H", "2a", 0.2134, 0.7629, 0.1723], ["H", "2a", 0.1994, 0.608, 0.7564], ["H", "2a", 0.2197, 0.459, 0.033], ["H", "2a", 0.2834, 0.2217, 0.3201], ["H", "2a", 0.3219, 0.6851, 0.9684], ["H", "2a", 0.3372, 0.0795, 0.9223], ["H", "2a", 0.3433, 0.8288, 0.5048], ["H", "2a", 0.4566, 0.4366, 0.6546], ["H", "2a", 0.4842, 0.3288, 0.1637], ["O", "2a", 0.0485, 0.962, 0.8103], ["O", "2a", 0.1862, 0.4808, 0.5091], ["O", "2a", 0.4186, 0.3968, 0.9181], ["N", "2a", 0.1937, 0.2777, 0.8011]], "relaxed_in": "r²SCAN+rVV10", "starting_structure": "a measured one from the Crystallography Open Database"}, "values": {"electron_mass_mₑ": 6.3, "electron_masses_by_direction_mₑ": {"along b": 2.2, "at 6° from c": "over 50", "at 6° from the normal to the bc plane": "over 50"}, "electron_density_of_states_mass_mₑ": 8.4, "effective_density_of_conduction_states_at_300_K_per_cm3": 6.1e+20, "conduction_bottom_at": "zone-boundary point k = (0.5, 0, 0)", "distance_to_the_next_conduction_band_eV": 0.2, "hole_mass_mₑ": 10, "hole_masses_by_direction_mₑ": {"along a": 5.8, "along b": 9.4, "normal to the ab plane": "over 50"}, "hole_density_of_states_mass_mₑ": 6.7, "effective_density_of_valence_states_at_300_K_per_cm3": 4.4e+20, "valence_top_at": "zone-boundary point k = (0.5, 0, −0.5)", "distance_to_the_next_valence_band_eV": 0.0}, "ground_state": {"method": "r²SCAN+rVV10", "program": "dft", "energy_above_hull_meV_per_atom": 236, "magnetic_order": "none"}, "notes_on_the_results": {"notes": ["Electrons, whose edge lies at the zone-boundary point k = (0.5, 0, 0): 2.16 mₑ along b, 120 at 6° from c and 800 at 6° from the normal to the bc plane, with a harmonic mean of 6.34. Their density-of-states mass, with all bands and valleys, is 8.42 mₑ. At the edge's own wavevector, the next band lies 0.29 eV higher. Among the states within 0.1 eV of the edge, that vertical distance falls to about 0.20 eV.", "Holes, whose edge lies at the zone-boundary point k = (0.5, 0, −0.5): 5.80 mₑ along a, 9.44 along b and 120 normal to the ab plane, with a harmonic mean of 10.5. Their density-of-states mass, with all bands and valleys, is 6.72 mₑ. At the edge's own wavevector, the next band lies 0.15 eV lower. Among the states within 0.1 eV of the edge, that vertical distance falls to zero.", "The remaining notes are on the crystal's structure and ground state.", "Its volume ends 7% smaller than in the measured structure from which it began. The calculation leaves out thermal and zero-point expansion."], "on_the_method": {"known_error": "We have no test on crystals of molecules or on bands as narrow as its electrons' and holes', whose masses depend strongly on the functional, and whose real carriers often hop as small polarons."}}, "run_times": {"this_property": ["r²SCAN+rVV10 single point with band energies, 5 runs (60 atoms, 18 k-points): from 9 s (bands at 33 k-points) to 1.9 min (bands at 320 k-points) on 16 vCPUs, summing to 4.8 min.", "BoltzTraP2, band interpolation and Boltzmann transport (60 atoms, 4 bands, 222 irreducible k-points): 3 s on 4 vCPUs (Intel Xeon).", "Together these used 77 vCPU-minutes."]}}